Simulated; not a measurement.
{"formula": "K2CdPb", "space_group": "Cmcm", "property": "orbital make-up of the electronic states", "method": {"name": "r²SCAN, with Löwdin's projections of the states", "program": "our DFT code", "known_error": "In our tests on 61 crystals, our DFT code and VASP agreed within 0.05 eV on a centre and 1 point on a share nine times in ten, but another choice of orbitals often changes a share by 10 to 60% of itself, and typically moves a centre by 0.1 eV, or by 0.3 for an early metal's d and 0.7 for a metal's p."}, "notes": ["Our DFT code projects the states on free atoms' orbitals, made orthogonal by Löwdin's method, and our own script averages over energy, so counts and shares are approximate.", "A shell's centre is the mean energy of the middle 80% of its filled states, over all its element's atoms, and its marks are the means around their 10% and 90% points. Its count includes its share of the bonds, so a formally empty shell has one too.", "In our tests against measurement (in arXiv:1505.05245 and arXiv:2007.11150), r²SCAN put the d states of Zn and Cd 1.6 to 3.2 eV too high.", "Energies are from the valence-band top, and states are counted down to −17 eV. A shell may have gaps between its marks, so its centre is a mean and needn't be a level. Weight in a distant band can pull a mark far out, and the centre too.", "The shares of the highest filled and the lowest empty state are means over any states that are degenerate with them. Those within 0.3 eV can differ, since a flatter band nearby can outweigh that state.", "These states are calculated without spin–orbit coupling, which would split Pb 6p, and could mix or swap the make-up of the band edges.", "The remaining notes are on the crystal's structure and ground state.", "A measured crystal that otherwise matches it is reported with a distortion to a lower symmetry, which the calculated one lacks.", "The crystal's relaxation began in space group Ama2 with 8 atoms in the primitive cell, and ended within 0.03 Å of the higher symmetry of space group Cmcm.", "The ground state's two gaps alone don't show whether spin–orbit coupling has inverted the bands.", "Without spin–orbit coupling, the gap in r²SCAN of a compound of Pb, Bi or Po can be far wider than the real one, as it is in PbTe and Bi₂Te₃."], "caution": "Some of these results are doubtful; see the notes after them.", "values": {"filled_shells": {"K 3p": {"electrons_per_atom": 6.0, "centre_eV": -15.43, "lower_mark_eV": -15.5, "upper_mark_eV": -15.3}, "Cd 4d": {"electrons_per_atom": 10.0, "centre_eV": -9.02, "lower_mark_eV": -9.4, "upper_mark_eV": -8.7}, "Pb 6s": {"electrons_per_atom": 1.8, "centre_eV": -8.1, "lower_mark_eV": -9.6, "upper_mark_eV": -5.5}, "Pb 6p": {"electrons_per_atom": 3.9, "centre_eV": -1.1, "lower_mark_eV": -3.4, "upper_mark_eV": -0.4}}, "shares_within_0.3_eV_of_the_valence_band_top_percent": {"Pb 6p": 83, "Cd 4d": 1, "the rest": 16}, "shares_within_0.3_eV_of_the_conduction_band_bottom_percent": {"Pb 6p": 17, "Pb 6s": 1, "the rest": 82}, "shares_of_the_highest_filled_state_percent": {"Pb 6p": 90, "Cd 4d": 1, "the rest": 9}, "shares_of_the_lowest_empty_state_percent": {"Pb 6p": 21, "the rest": 79}}, "structure": {"cell": {"a": 11.027, "b": 8.646, "c": 6.504}, "sites": [["K", "8g", 0.1736, 0.354, 0.25], ["Cd", "4a", 0, 0, 0], ["Pb", "4c", 0, 0.7285, 0.25]], "relaxed_in": "r²SCAN", "starting_structure": "a measured one from the Crystallography Open Database"}, "ground_state": {"method": "r²SCAN", "program": "our DFT code", "energy_above_hull_meV_per_atom": 0, "magnetic_order": "none"}, "notes_on_the_results": {"notes": ["The highest energy at which K 3p holds most of the states is −15.32 eV, and the next band begins 5.45 eV above that.", "The rest of the states lies in shells that aren't named, such as most elements' outer s, or in no orbital, as between the atoms. At the conduction-band bottom it is so large that the named shells are a poor description. Most metals' empty p shells aren't projected on, so their neighbours' counts and shares take in part of that weight."]}, "run_times": {"this_property": ["Our DFT code, r²SCAN single point with density of states (8 atoms, 5×5×5 k-mesh, 576-point k-mesh for the density of states): 17 s on 16 vCPUs (AMD EPYC)."]}}